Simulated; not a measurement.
{"formula": "Sc2NiAuC", "space_group": "P4/mmm", "property": "plasma frequency and Fermi velocity", "method": {"name": "r²SCAN", "program": "The DFT code and BoltzTraP2 26.3.1", "known_error": "In our tests on 28 metals, its plasma frequencies missed the measured ones by 13% in the median and were mostly too high, most of all in the magnets Fe and FeSn, at 1.7 and 2.6 times the measured."}, "notes": ["BoltzTraP2 interpolated the bands from 252 irreducible k-points. The sums over the Fermi surface are at 300 K, without spin–orbit coupling. The plasma frequency is Drude's, unscreened. All electrons are taken to have one mean free path λ, which isn't calculated. Correlations that make electrons heavier are left out."], "structure": {"cell": {"a": 4.567, "c": 3.671}, "sites": [["Sc", "2e", 0, 0.5, 0.5], ["Ni", "1a", 0, 0, 0], ["Au", "1c", 0.5, 0.5, 0], ["C", "1b", 0, 0, 0.5]], "relaxed_in": "r²SCAN", "starting_structure": "a calculated one from the Alexandria database"}, "values": {"plasma_frequency_eV": 4.47, "rms_fermi_velocity_1e5_m_per_s": 4.31, "resistivity_times_mean_free_path_1e-16_ohm_m2": 11.6, "lowest_plasma_frequency_eV": 4.02, "highest_plasma_frequency_eV": 5.27, "resistivity_times_mean_free_path_along_best_axis_1e-16_ohm_m2": 9.07, "resistivity_times_mean_free_path_along_worst_axis_1e-16_ohm_m2": 13.4}, "ground_state": {"method": "r²SCAN", "program": "dft", "energy_above_hull_meV_per_atom": 13, "magnetic_order": "none"}, "notes_on_the_results": {"notes": ["The plasma frequency is 4.02 eV in the ab plane and 5.27 along c, with a root mean square of 4.47. On their own k-mesh, these sums have 0.63 states per eV and atom at the Fermi level.", "The resistivity times λ is 13.4 × 10⁻¹⁶ Ω m² in the ab plane and 9.07 along c, with a harmonic mean of 11.6."]}, "run_times": {"this_property": ["r²SCAN single point with band energies, 3 runs (5 atoms, 588 k-points): from 9 s (bands at 100 k-points) to 14 s (bands at 320 k-points) on 4 vCPUs (AMD EPYC), summing to 34 s.", "BoltzTraP2, band interpolation and Boltzmann transport, 2 runs (5 atoms, 5 bands): 5 s (100 irreducible k-points) and 5 s (252 irreducible k-points) on 4 vCPUs (AMD EPYC).", "Together these used 2.9 vCPU-minutes."]}}